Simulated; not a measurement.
{"formula": "La3Rh2Ge7", "space_group": "Cmmm", "property": "Bader charges", "method": {"name": "r²SCAN, with Bader's analysis of the density", "program": "our DFT code", "known_error": "In our tests on over 100 crystals, our DFT code's and VASP's mean charges of an element differed by 0.01 e in the median, and by about 0.3 e at most, in perchlorates, where our DFT code's match a calculation with all the electrons."}, "notes": ["Sites are numbered by element in the order of the structure's list, and are given only where an element's atoms differ by 0.05 e or more.", "A Bader charge is not an oxidation state: in a salt it's usually smaller, and in an alloy it also counts how the atoms share the space.", "Our own script averages the atoms' charges, and gives any maximum of the density on a bond between two like atoms of a non-metal or metalloid to those atoms.", "Electrons between the atoms, as in an electride, count as an atom's unless the density has a maximum there."], "structure": {"cell": {"a": 4.356, "b": 26.338, "c": 4.41}, "sites": [["La", "2a", 0, 0, 0], ["La", "4j", 0, 0.3169, 0.5], ["Rh", "4i", 0, 0.1286, 0], ["Ge", "2c", 0.5, 0, 0.5], ["Ge", "4i", 0, 0.2218, 0], ["Ge", "4i", 0, 0.4139, 0], ["Ge", "4j", 0, 0.0864, 0.5]], "relaxed_in": "r²SCAN", "starting_structure": "a calculated one from the Alexandria database"}, "values": {"mean_charges_e": {"La": 1.5, "Rh": -0.92, "Ge": -0.38}, "charges_of_unlike_sites_e": {"La1": 1.42, "La2": 1.54, "Ge1": -0.44, "Ge2": -0.73, "Ge3": -0.17, "Ge4": -0.21}, "mean_basin_volumes_Å3": {"La": 21.6, "Rh": 20.2, "Ge": 21.1}}, "ground_state": {"method": "r²SCAN", "program": "our DFT code", "energy_above_hull_meV_per_atom": 66, "magnetic_order": "none"}, "run_times": {"this_property": ["Our DFT code, r²SCAN single point with Bader charges (12 atoms, 495 k-points): 18 s on 16 vCPUs (AMD EPYC)."]}}